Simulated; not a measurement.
{"formula": "Zn3V2O8", "space_group": "C2/c", "property": "elastic stiffness", "method": {"name": "r²SCAN, from the stresses under strains of about 1% with the atoms relaxed, at 0 K", "program": "dft", "known_error": "In our tests of r²SCAN on semiconductors and insulators without moments, the bulk modulus was typically 6% from the measured one (167 crystals), and the shear modulus 4%, mostly too high (57)."}, "notes": ["The constants are the independent ones, in Voigt's notation, with x along a and y in the plane of a and b.", "The first three moduli are a polycrystal's, as Hill's means of Reuss's and Voigt's bounds, and they give the sound speeds and the Debye temperature. The hydrostatic bulk modulus is a single crystal's, in the limit of zero pressure. The minimum conductivity is Cahill's estimate of what vibrations alone would carry in the same solid fully disordered, at high temperature, and isn't the crystal's.", "An elastically stable crystal can still have unstable vibrations.", "The remaining notes are on the crystal's structure and ground state.", "In our tests on thirteen oxides of pentavalent V, the gap in r²SCAN was from 13% narrower than the measured one to 30% wider, and more often wider."], "caution": "The crystal's structure or ground state is in some doubt; see the notes after the results.", "structure": {"cell": {"a": 9.795, "b": 6.858, "c": 10.111, "beta": 110.41}, "sites": [["Zn", "4e", 0, 0.2158, 0.25], ["Zn", "8f", 0.1394, 0.4203, 0.9723], ["V", "8f", 0.1678, 0.1642, 0.6861], ["O", "8f", 0.0716, 0.0396, 0.1409], ["O", "8f", 0.0716, 0.3624, 0.5939], ["O", "8f", 0.2056, 0.1959, 0.8647], ["O", "8f", 0.1719, 0.3669, 0.3525]], "relaxed_in": "r²SCAN", "starting_structure": "a guess, made by putting other elements into another crystal's structure, and relaxing or resizing it with learned potentials"}, "values": {"bulk_modulus_GPa": 92.5, "shear_modulus_GPa": 32.2, "young_modulus_GPa": 86.6, "poisson_ratio": 0.34, "elastically_stable": true, "elastic_constants_GPa": {"C11": 183, "C12": 83.8, "C13": 80.7, "C22": 112, "C23": 65.9, "C33": 155, "C44": 41.1, "C55": 24.5, "C66": 40.3, "C15": 3.5, "C25": 22.4, "C35": 4.8, "C46": 5.0}, "density_g_per_cm3": 4.45, "hydrostatic_bulk_modulus_GPa": 83.9, "bulk_modulus_bounds_GPa": [83.9, 101], "shear_modulus_bounds_GPa": [28.6, 35.8], "universal_anisotropy_index": 1.5, "bulk_over_shear_modulus": 2.87, "young_moduli_along_x_y_z_GPa": [105, 49.9, 107], "linear_compressibilities_along_x_y_z_per_TPa": [0.41, 8.71, 2.79], "longitudinal_sound_speed_km_per_s": 5.52, "transverse_sound_speed_km_per_s": 2.69, "mean_sound_speed_km_per_s": 3.02, "debye_temperature_K": 391, "minimum_lattice_thermal_conductivity_W_per_m_K": 1.1}, "measured": ["Measured on Zn3V2O8 (Cmce): bulk modulus 120 GPa (298 K, X-ray diffraction).", "Measured on Zn3V2O8 (Cmce): bulk modulus 115 GPa (powder, high-pressure XRD to 15 GPa).", "Measured on Zn3(VO4)2 (Cmce): density 5000 kg/m³.", "Measured on Zn3(VO4)2 (Cmce): density 5 g/cm³."], "ground_state": {"method": "r²SCAN", "program": "dft", "energy_above_hull_meV_per_atom": 3, "magnetic_order": "none"}, "notes_on_the_results": {"notes": ["The remaining notes are on the crystal's structure and ground state.", "The crystal's relaxation moved far from the starting structure."]}, "run_times": {"this_property": ["r²SCAN relaxation in a fixed cell for the elastic constants, 9 runs (26 atoms, 63 k-points): from 11 s (2 steps) to 32 s (5 steps) on 16 vCPUs (AMD EPYC), summing to 3.3 min."]}}